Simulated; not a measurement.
{"formula": "Sr2CeTcO6", "space_group": "P2_1/c", "property": "effective masses", "method": {"name": "r²SCAN without spin–orbit coupling or phonons, as the bare bands' conductivity masses, averaged over each edge's carriers at 300 K", "program": "The DFT code and BoltzTraP2 26.3.1"}, "notes": ["A carrier's mass is the harmonic mean over directions.", "The distance to the next band is the least at one k-point, among the states within 0.1 eV of the edge.", "The moments are held in their order, which a real crystal may have lost at 300 K. Another order, even of nearly the same energy, can halve or double a heavy mass.", "Values are capped at 50 mₑ. A heavier mass is only rough, and the interpolation's noise can make it far too light.", "Coordinates of k are in the reciprocal axes of the conventional cell.", "The remaining notes are on the crystal's structure and ground state.", "r²SCAN can choose the wrong magnetic order, or give one to a crystal that really has none."], "caution": "Some of these results are doubtful; see the notes after them.", "structure": {"cell": {"a": 5.831, "b": 5.897, "c": 10.084, "beta": 124.92}, "sites": [["Sr", "4e", 0.2606, 0.0385, 0.7509], ["Ce", "2a", 0, 0, 0], ["Tc", "2d", 0.5, 0, 0.5], ["O", "4e", 0.1827, 0.0226, 0.2638], ["O", "4e", 0.2679, 0.6997, 0.0426], ["O", "4e", 0.3471, 0.2239, 0.0435]], "relaxed_in": "r²SCAN", "starting_structure": "a calculated one from the Alexandria database"}, "values": {"electron_mass_mₑ": "over 50", "electron_masses_by_direction_mₑ": {"at 8° from a": "over 50", "at 8° from the normal to the ab plane": "over 50", "along b": "over 50"}, "electron_density_of_states_mass_mₑ": 45, "effective_density_of_conduction_states_at_300_K_per_cm3": 7.6e+21, "conduction_bottom_at": "zone-boundary point k = (0.5, 0, 0)", "distance_to_the_next_conduction_band_of_its_spin_eV": 0.02, "hole_mass_mₑ": 2.1, "hole_masses_by_direction_mₑ": {"along b": 1.2, "along a": 1.6, "normal to the ab plane": "over 50"}, "hole_density_of_states_mass_mₑ": 3.6, "effective_density_of_valence_states_at_300_K_per_cm3": 1.7e+20, "valence_top_at": "zone-boundary point k = (0.5, 0.5, 0)", "distance_to_the_next_valence_band_of_its_spin_eV": 0.24}, "ground_state": {"method": "r²SCAN", "program": "dft", "energy_above_hull_meV_per_atom": 34, "magnetic_order": "antiferromagnetic"}, "notes_on_the_results": {"notes": ["The conduction band comes within 0.02 eV of its bottom at the zone-boundary point k = (0.5, 0.5, 0) too.", "Electrons, whose edge lies at the zone-boundary point k = (0.5, 0, 0): 830 mₑ at 8° from a, 1500 at 8° from the normal to the ab plane and 1800 along b, with a harmonic mean of 1200. Their band comes within 0.02 eV of that edge at the zone-boundary point k = (0.5, 0.5, 0), where the gap counts as direct. Their density-of-states mass, with all bands and valleys, is 45.0 mₑ. At the edge's own wavevector, the next band of its spin lies 0.02 eV higher. Among the states within 0.1 eV of the edge, that vertical distance is no smaller.", "Holes, whose edge lies at the zone-boundary point k = (0.5, 0.5, 0): 1.24 mₑ along b, 1.57 along a and 2300 normal to the ab plane, with a harmonic mean of 2.08. Their density-of-states mass, with all bands and valleys, is 3.56 mₑ. At the edge's own wavevector, the next band of its spin lies 0.35 eV lower. Among the states within 0.1 eV of the edge, that vertical distance falls to about 0.24 eV.", "HSE06 puts the conduction bottom at zone-boundary point k = (0, 0.5, 0.5), so the electrons' masses may differ from these.", "The gap of these bands, 0.99 eV, is well under HSE06's, 2.49, so their edges may be other states than the real ones, or have other shapes.", "The conduction band may be cerium's 4f, which r²SCAN misplaces.", "The remaining notes are on the crystal's structure and ground state.", "Without a U, the gap in r²SCAN of a compound with moments on an open d shell can be several times too narrow."], "on_the_method": {"known_error": "We have no test on magnets or on bands as narrow as its electrons', whose masses depend strongly on the functional, and whose real carriers often hop as small polarons."}}, "run_times": {"this_property": ["r²SCAN single point with band energies, 5 runs (20 atoms, 150 k-points, spin-polarised): from 43 s (bands at 261 k-points) to 2.2 min (bands at 320 k-points) on 16 vCPUs (Intel Xeon), summing to 6.2 min.", "BoltzTraP2, band interpolation and Boltzmann transport (20 atoms, 28 bands, 625 irreducible k-points): 14 s on 4 vCPUs (AMD EPYC).", "Together these used 99 vCPU-minutes."]}}